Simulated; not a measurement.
{"material": "amorphous SiO₂/largely crystalline HfO₂ with an oxide layer of 75% Po and 25% Lu", "family": "dipole layers between amorphous silica and largely crystalline hafnia", "design": {"dopant": "Lu", "codopant": "Po", "share": 75}, "added_cations_1e14_per_cm2": {"Lu": 1.81, "Po": 5.44}, "method": "Learned potentials made this structure. NEP89 quenched the two films, and PET-MAD relaxed them, and then, with every mass set to 25 u, melted the middle of the stack at 5000 K, held it at 3200 K for 4.5 ps, cooled it to 1400 K in 9 ps and then to 100 K, and relaxed it. r²SCAN at 500 eV (PAW, Γ point, dipole correction) then relaxed it for up to 12 steps, towards 0.12 eV/Å. Atoms tagged 0 stayed where the potentials put them, and those tagged 2 moved as one body. The undoped stacks' and crystalline oxides' values were calculated beforehand in the DFT code, with the same PAW files. A threshold shift is the vacuum step of a blank, which is the same stack with a layer of HfO₂, less this stack's.", "check_against_measurements": "This method missed its check: for six elements, differences between mean shifts were 0.32 V off, where 0.25 was allowed and predicting no change gives 0.44. That supports a large change's direction, and not its size. The other quantities are unchecked. No measured shift was compared for Lu. No measured shift was compared for Po.", "limits": "There is no silicon channel, gate metal or fixed charge, and the layer was put at the interface by hand. The potentials have no explicit long-range electrostatics. PET-MAD's energies favour large dipoles more than r²SCAN's do, so it probably exaggerates differences between layers. The slab's free faces can set its gap. The melt's height is fixed by an assumed volume for each oxide, which the added thickness mostly repeats.", "note": "This is one small glass. Its step scatters from glass to glass by 0.6 to 1.2 V, depending on the layer, so only the mean of many is a prediction. A state's shares are as the DFT code divides it among the atoms, and another division would give other shares.", "zero_of_the_shifts": "The blank only adds HfO₂ to HfO₂, which should shift nothing, yet its vacuum step lies 0.26 ± 0.05 V from that of the stack with no layer, for an unknown cause. So the zero of these shifts is unsure by about that much, and those from the blank were mostly more negative than the measured ones.", "threshold_shift_of_all_cells_V": {"mean": -0.796, "standard_error": 0.071, "cells": 125, "mean_from_the_stack_with_no_layer": -0.527}, "r2SCAN": {"vacuum_step_hafnia_less_silica_eV": -0.088, "slab_gap_eV": 1.853, "highest_filled_state_shares": {"O": 0.94, "Si": 0.0, "Hf": 0.05, "Lu": 0.01, "Po": 0.0}, "lowest_empty_state_shares": {"O": 0.45, "Si": 0.03, "Hf": 0.0, "Lu": 0.0, "Po": 0.52}, "threshold_shift_V": -1.538, "largest_force_left_eV_per_angstrom": 0.073, "dopants": {"Lu": {"effective_coordination_number": 6.29, "oxygen_bond_angstrom": 2.245, "share_of_its_oxygens_on_Si": 0.33, "share_of_its_oxygens_on_Hf": 0.83}, "Po": {"effective_coordination_number": 3.67, "oxygen_bond_angstrom": 2.086, "share_of_its_oxygens_on_Si": 0.55, "share_of_its_oxygens_on_Hf": 0.35}}, "Si_O_Si_bridges": 40, "oxygens_on_one_Si": 16, "O_O_bonds": 0}, "structure_from_the_learned_potentials": {"cell_angstrom": [10.5, 10.5, 30.0], "elements": "O Si O O O O O O O O O O O Si Si Si O O Si Si O O O O Si Si O Si Si O Si O Si O O O O Si O Si Si O O O Si O O O O O Si O O O O O O O Si O Si O Si O O Si Si Si Si O O O O Hf O O O Hf O O O Hf O O Hf O O Hf Hf O O Hf O O O O Hf O O O O Hf Hf O Hf O Hf Hf O Hf O O O Hf O O Hf O O Hf O O O Hf Hf O Hf O O O O Hf Hf O O Hf O O O O O Hf O O O O Lu O O O O Po O O Po O O Lu Po Po Po O O O Po O O", "tags": "10011000111011110011001000001110011011000111110101101001111000011100110012112122211122112221111112212122222121121222112122112111221221122111222111111111111111111111111", "positions_angstrom": [[8.446, 0.324, 11.186], [8.002, 7.991, 6.327], [7.133, 3.147, 7.698], [0.014, 10.067, 12.43], [6.162, 4.453, 15.547], [8.863, 3.274, 5.79], [6.727, 7.056, 5.94], [1.797, 2.548, 8.777], [1.519, 6.891, 13.92], [3.786, 4.807, 13.178], [2.423, 6.551, 11.115], [3.029, 1.208, 6.863], [3.827, 7.817, 13.516], [6.967, 0.894, 11.114], [0.282, 3.265, 12.26], [4.659, 8.855, 12.635], [7.755, 9.486, 5.665], [6.931, 1.698, 5.441], [3.289, 3.589, 12.223], [10.328, 0.66, 13.717], [6.109, 5.636, 8.073], [7.339, 0.576, 7.801], [0.081, 3.021, 10.68], [2.779, 5.827, 8.679], [5.842, 5.8, 6.486], [6.678, 1.872, 8.568], [9.803, 2.257, 8.246], [6.895, 0.259, 6.243], [4.975, 9.269, 9.757], [7.591, 6.638, 14.76], [6.365, 9.849, 16.787], [10.271, 7.116, 8.458], [10.006, 3.238, 6.927], [9.122, 1.698, 18.878], [4.237, 2.313, 12.24], [5.298, 10.439, 6.245], [5.005, 5.932, 10.358], [5.015, 1.316, 13.258], [10.113, 4.796, 7.373], [2.876, 5.554, 7.079], [8.895, 7.682, 9.117], [7.043, 2.168, 10.106], [6.258, 8.53, 12.688], [5.986, 10.39, 10.323], [9.851, 10.133, 10.932], [0.443, 1.906, 17.077], [8.03, 8.326, 7.912], [3.2, 4.116, 10.698], [1.516, 6.285, 6.494], [7.794, 8.991, 16.798], [0.672, 5.338, 16.573], [4.183, 9.732, 8.411], [6.511, 1.202, 12.617], [0.881, 2.665, 6.278], [4.234, 6.1, 6.355], [9.515, 8.664, 10.287], [1.279, 0.772, 14.46], [1.824, 3.124, 12.714], [3.403, 5.625, 10.17], [3.01, 3.944, 6.885], [10.464, 6.344, 7.034], [6.355, 4.455, 5.671], [4.367, 0.51, 7.448], [10.347, 4.827, 12.51], [0.303, 0.503, 9.937], [6.218, 6.517, 9.416], [2.219, 2.569, 7.197], [7.271, 3.165, 6.085], [0.387, 2.054, 9.43], [5.797, 8.034, 9.176], [9.401, 7.14, 6.028], [5.075, 1.674, 8.351], [7.431, 9.904, 20.469], [9.231, 10.021, 24.131], [5.664, 7.137, 18.882], [9.169, 4.293, 18.952], [5.731, 8.557, 22.738], [9.283, 5.76, 20.429], [2.231, 0.78, 22.551], [2.232, 3.305, 22.739], [7.482, 0.814, 24.507], [5.801, 2.634, 16.427], [9.713, 4.861, 15.925], [3.923, 3.021, 17.125], [7.48, 7.438, 23.027], [3.979, 6.065, 24.498], [7.833, 6.615, 9.824], [4.075, 3.058, 19.211], [2.231, 10.022, 24.132], [3.982, 8.873, 24.559], [9.229, 0.774, 22.548], [5.768, 0.53, 20.414], [7.438, 1.92, 20.925], [0.625, 4.582, 20.446], [0.515, 9.914, 20.813], [7.486, 7.13, 20.89], [7.488, 3.198, 19.317], [3.981, 0.815, 24.502], [2.231, 8.555, 22.74], [4.103, 9.879, 20.394], [5.732, 6.031, 22.546], [2.146, 5.895, 20.506], [3.981, 2.19, 23.032], [9.231, 3.3, 22.742], [5.731, 4.774, 24.128], [7.478, 3.624, 24.557], [3.98, 7.441, 23.029], [0.318, 3.021, 19.043], [7.48, 8.872, 24.554], [3.901, 8.346, 18.97], [4.117, 1.904, 20.913], [0.482, 3.622, 24.557], [5.764, 1.852, 18.829], [5.732, 10.023, 24.131], [9.233, 8.552, 22.739], [0.478, 6.063, 24.507], [9.32, 0.378, 20.469], [3.98, 7.191, 20.883], [9.234, 6.024, 22.546], [2.187, 0.422, 20.403], [2.225, 6.029, 22.549], [3.982, 3.624, 24.557], [7.634, 3.269, 17.156], [0.525, 8.181, 18.522], [0.48, 7.435, 23.032], [0.455, 7.13, 20.879], [5.713, 5.82, 20.387], [5.629, 9.634, 18.214], [0.482, 8.871, 24.559], [7.48, 6.066, 24.499], [4.313, 10.357, 13.179], [2.231, 4.773, 24.13], [7.48, 2.187, 23.033], [3.469, 8.207, 16.83], [7.465, 4.668, 20.731], [0.481, 2.186, 23.031], [5.731, 3.307, 22.737], [9.274, 6.999, 18.849], [5.765, 9.21, 15.383], [0.36, 1.923, 20.853], [5.734, 0.781, 22.55], [9.231, 4.772, 24.131], [0.479, 0.812, 24.503], [2.295, 7.009, 18.897], [5.788, 4.342, 18.89], [3.782, 4.665, 20.359], [7.567, 8.306, 19.068], [9.441, 9.604, 18.784], [1.822, 4.9, 15.431], [1.199, 4.386, 17.778], [5.024, 1.937, 14.719], [2.233, 9.328, 15.677], [0.534, 9.459, 16.811], [2.146, 9.52, 18.913], [3.407, 6.099, 14.702], [2.249, 2.074, 19.121], [4.133, 8.819, 11.066], [9.315, 0.388, 16.982], [7.764, 5.312, 16.532], [7.516, 8.6, 14.41], [2.105, 2.266, 15.966], [9.97, 2.149, 13.089], [6.897, 0.859, 16.56], [9.223, 0.176, 14.754], [0.689, 6.658, 12.162], [3.068, 0.517, 16.477], [0.636, 6.907, 16.882]]}, "structure_after_r2SCAN": {"cell_angstrom": [10.5, 10.5, 30.0], "elements": "O Si O O O O O O O O O O O Si Si Si O O Si Si O O O O Si Si O Si Si O Si O Si O O O O Si O Si Si O O O Si O O O O O Si O O O O O O O Si O Si O Si O O Si Si Si Si O O O O Hf O O O Hf O O O Hf O O Hf O O Hf Hf O O Hf O O O O Hf O O O O Hf Hf O Hf O Hf Hf O Hf O O O Hf O O Hf O O Hf O O O Hf Hf O Hf O O O O Hf Hf O O Hf O O O O O Hf O O O O Lu O O O O Po O O Po O O Lu Po Po Po O O O Po O O", "tags": "10011000111011110011001000001110011011000111110101101001111000011100110012112122211122112221111112212122222121121222112122112111221221122111222111111111111111111111111", "positions_angstrom": [[8.466, 0.306, 11.132], [8.002, 7.991, 6.327], [7.133, 3.147, 7.698], [0.046, 9.976, 12.36], [6.202, 4.204, 15.432], [8.863, 3.274, 5.79], [6.727, 7.056, 5.94], [1.797, 2.548, 8.777], [1.551, 6.886, 13.944], [3.826, 4.675, 13.146], [2.375, 6.433, 11.128], [3.029, 1.208, 6.863], [3.895, 7.596, 13.412], [6.971, 0.84, 11.097], [0.322, 3.192, 12.25], [4.683, 8.691, 12.561], [7.755, 9.486, 5.665], [6.931, 1.698, 5.441], [3.346, 3.487, 12.17], [10.347, 0.559, 13.653], [6.109, 5.636, 8.073], [7.339, 0.576, 7.801], [0.055, 3.009, 10.665], [2.779, 5.827, 8.679], [5.842, 5.8, 6.486], [6.678, 1.872, 8.568], [9.803, 2.257, 8.246], [6.895, 0.259, 6.243], [4.971, 9.229, 9.735], [7.612, 6.422, 14.635], [6.312, 9.553, 16.6], [10.271, 7.116, 8.458], [10.006, 3.238, 6.927], [9.066, 1.347, 18.734], [4.261, 2.173, 12.14], [5.298, 10.439, 6.245], [5.001, 5.939, 10.357], [4.986, 1.171, 13.187], [10.113, 4.796, 7.373], [2.876, 5.554, 7.079], [8.895, 7.682, 9.117], [7.026, 2.137, 10.113], [6.285, 8.38, 12.546], [5.991, 10.339, 10.304], [9.87, 10.113, 10.888], [0.404, 1.511, 16.981], [8.03, 8.326, 7.912], [3.273, 4.044, 10.642], [1.516, 6.285, 6.494], [7.763, 8.723, 16.616], [0.666, 4.987, 16.324], [4.183, 9.732, 8.411], [6.516, 1.08, 12.612], [0.881, 2.665, 6.278], [4.234, 6.1, 6.355], [9.526, 8.641, 10.277], [1.286, 0.642, 14.382], [1.872, 2.983, 12.608], [3.408, 5.575, 10.169], [3.01, 3.944, 6.885], [10.464, 6.344, 7.034], [6.355, 4.455, 5.671], [4.367, 0.51, 7.448], [10.439, 4.761, 12.544], [0.319, 0.488, 9.899], [6.217, 6.512, 9.419], [2.219, 2.569, 7.197], [7.271, 3.165, 6.085], [0.388, 2.049, 9.426], [5.795, 8.016, 9.114], [9.401, 7.14, 6.028], [5.075, 1.674, 8.351], [7.399, 9.569, 20.254], [9.215, 9.668, 23.949], [5.649, 6.781, 18.662], [9.176, 3.955, 18.764], [5.715, 8.204, 22.556], [9.278, 5.425, 20.244], [2.215, 0.427, 22.369], [2.216, 2.952, 22.557], [7.466, 0.461, 24.325], [5.795, 2.385, 16.343], [9.737, 4.464, 15.635], [3.92, 2.84, 17.011], [7.464, 7.085, 22.845], [3.964, 5.712, 24.316], [7.831, 6.618, 9.826], [4.069, 2.74, 19.086], [2.216, 9.669, 23.95], [3.966, 8.52, 24.376], [9.213, 0.421, 22.366], [5.749, 0.2, 20.265], [7.4, 1.575, 20.75], [0.672, 4.249, 20.167], [0.523, 9.563, 20.625], [7.46, 6.786, 20.688], [7.488, 2.851, 19.16], [3.966, 0.462, 24.32], [2.216, 8.202, 22.558], [4.087, 9.534, 20.201], [5.716, 5.678, 22.364], [2.153, 5.58, 20.33], [3.965, 1.837, 22.85], [9.215, 2.947, 22.56], [5.715, 4.421, 23.946], [7.462, 3.271, 24.375], [3.964, 7.088, 22.847], [0.283, 2.646, 18.869], [7.464, 8.519, 24.372], [3.884, 7.995, 18.802], [4.081, 1.548, 20.732], [0.467, 3.268, 24.375], [5.742, 1.526, 18.648], [5.716, 9.67, 23.949], [9.217, 8.198, 22.557], [0.463, 5.71, 24.325], [9.312, 0.008, 20.31], [3.973, 6.874, 20.667], [9.219, 5.671, 22.364], [2.178, 0.075, 20.214], [2.21, 5.676, 22.366], [3.966, 3.271, 24.375], [7.679, 2.94, 16.992], [0.508, 7.82, 18.34], [0.465, 7.082, 22.85], [0.446, 6.79, 20.658], [5.725, 5.486, 20.204], [5.544, 9.283, 17.985], [0.466, 8.518, 24.377], [7.465, 5.712, 24.317], [4.325, 10.192, 13.113], [2.215, 4.42, 23.948], [7.464, 1.834, 22.851], [3.349, 7.772, 16.478], [7.469, 4.322, 20.548], [0.466, 1.833, 22.849], [5.715, 2.954, 22.555], [9.216, 6.649, 18.664], [5.741, 8.898, 15.197], [0.359, 1.563, 20.646], [5.718, 0.428, 22.368], [9.215, 4.419, 23.949], [0.463, 0.459, 24.321], [2.302, 6.647, 18.675], [5.798, 4.005, 18.694], [3.793, 4.347, 20.202], [7.538, 7.97, 18.873], [9.452, 9.25, 18.607], [1.893, 4.736, 15.223], [1.211, 3.903, 17.429], [4.92, 1.764, 14.655], [2.223, 9.179, 15.484], [0.519, 9.094, 16.566], [2.139, 9.168, 18.692], [3.491, 5.99, 14.717], [2.257, 1.748, 18.896], [4.111, 8.724, 11.003], [9.283, 0.069, 16.843], [7.853, 4.962, 16.362], [7.515, 8.355, 14.275], [2.106, 2.07, 16.019], [9.994, 2.06, 13.046], [6.823, 0.565, 16.374], [9.21, 0.002, 14.62], [0.71, 6.603, 12.215], [3.066, 0.269, 16.426], [0.516, 6.5, 16.774]]}, "run_times": ["melt and quench of 2 cells with the learned potential PET-MAD, 64 runs (167 atoms): 2,198 to 5,566 s each on 4 vCPUs (AMD EPYC, Intel Xeon).", "r²SCAN relaxation, 126 runs (167 atoms): 464 to 2,508 s each on 16 vCPUs (AMD EPYC, Intel Xeon).", "HSE06 single point, 4 runs (167 atoms): 649 to 1,400 s each on 16 vCPUs (AMD EPYC, Intel Xeon)."]}